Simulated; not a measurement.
{"formula": "RbTlSnS3", "space_group": "Cmcm", "property": "relaxed structure and formation energy", "method": {"name": "r²SCAN+rVV10", "program": "our DFT code"}, "notes": ["The values with spin–orbit coupling rest on a further run, with no atom moved. All the others leave it out. In our tests on six compounds, our DFT code and VASP differed by 0.01 eV per atom on average in the coupling's effect on the formation energy.", "The hull is built from a list of measured and predicted phases of these elements, in the same method. Most of those were relaxed by a learned potential and then loosely by DFT, which in a few left the potential's cell as it was.", "Without spin–orbit coupling, which lowers free atoms of Tl, Pb, Bi and Po, the cohesive energy is too high.", "A label such as S1 counts that element's sites, in the structure's order.", "The formation energy is relative to bcc Rb, hcp Tl, grey Sn and orthorhombic S₈.", "Our list of phases has no other structure of this formula, so none was compared.", "The gap in r²SCAN+rVV10 is typically 20 to 30% too narrow, by our tests."], "values": {"formation_energy_eV_per_atom": -0.797, "energy_above_hull_meV_per_atom": 21, "cohesive_energy_eV_per_atom": 3.44, "band_gap_eV": 1.58, "gap_is_direct": false, "least_direct_gap_eV": 1.64, "density_g_per_cm3": 4.89, "volume_Å3_per_atom": 28.57, "magnetic_order": "none", "formation_energy_with_spin_orbit_eV_per_atom": -0.769, "band_gap_with_spin_orbit_eV": 1.56, "least_direct_gap_with_spin_orbit_eV": 1.63, "dimensions_of_bonding": 3, "is_polar": false, "nearest_neighbours_Å": {"Sn–S": 2.34, "Rb–S": 3.32, "Tl–S": 3.32}, "neighbours": {"Rb": "8 S (4 at 3.32, 2 at 3.41 and 2 at 3.92 Å) and 2 Rb at 3.92 Å", "Tl": "8 S (4 at 3.32 and 4 at 3.40 Å), 2 Sn at 3.77 Å and 2 Tl at 3.80 Å [TlS₈ cube]", "Sn": "4 S (2 at 2.34 and 2 at 2.51 Å) [SnS₄ tetrahedron, angles 103 to 111°]", "S1": "2 Sn at 2.51 Å (103° apart) and 4 Rb (2 at 3.41 and 2 at 3.92 Å)", "S2": "1 Sn at 2.34 Å, 4 Tl (2 at 3.32 and 2 at 3.40 Å) and 2 Rb at 3.32 Å"}, "shortest_distances_of_other_pairs_Å": {"Sn–Sn": 3.92, "Rb–Tl": 3.96}, "lowest_mixture_of_other_formulas": [{"formula": "Rb2SnS3", "space_group": "P-1", "share_of_atoms": 0.5, "formation_energy_eV_per_atom": -1.118, "structure_is_by_analogy": true}, {"formula": "Tl2SnS3", "space_group": "Pnma", "share_of_atoms": 0.5, "formation_energy_eV_per_atom": -0.519, "structure_is_from": "our own calculations"}], "energy_above_that_mixture_meV_per_atom": 21}, "structure": {"cell": {"a": 3.916, "b": 23.091, "c": 7.584}, "sites": [["Rb", "4c", 0, 0.168, 0.25], ["Tl", "4c", 0, 0.9964, 0.25], ["Sn", "4c", 0, 0.3567, 0.25], ["S", "4c", 0, 0.7891, 0.25], ["S", "8f", 0, 0.4151, 0.502]], "relaxed_in": "r²SCAN+rVV10", "before_relaxation": {"source": "a calculated one, made by putting other elements into a structure from the Materials Project or the Crystallography Open Database and relaxing it with the learned potential PET-OMat", "space_group": "C2/m", "cell": {"a": 23.547, "b": 3.994, "c": 7.86, "beta": 91.38}, "sites": [["Rb", "4i", 0.1643, 0, 0.2566], ["Tl", "4i", 0.0104, 0, 0.7489], ["Sn", "4i", 0.3544, 0, 0.2441], ["S", "4i", 0.212, 0, 0.7609], ["S", "4i", 0.4133, 0, 0.0045], ["S", "4i", 0.4131, 0, 0.4924]]}}, "notes_on_the_results": {"notes": ["DFT reaches this structure both by itself and after a learned potential has taken the relaxation's first steps. No distortion of lower symmetry was looked for, except any that an order of spins or orbitals brings, so the crystal may be unstable against one.", "The crystal's relaxation began in space group C2/m with 12 atoms in the primitive cell, and ended within 0.03 Å of the higher symmetry of space group Cmcm.", "Through its 8 S, Tl shares faces with 4 Tl, edges with 4 Tl and 2 Sn, and corners with 4 Sn. Through its 4 S, Sn shares edges with 2 Tl, and corners with 4 Tl and 2 Sn (Sn–S–Sn 103°). That count leaves out Rb.", "The Tl₂SnS₃ in the mixture lies 18 meV per atom below a measured form, which is in space group C2/m (COD 1540278).", "No moments survive from a start with parallel spins.", "The band gap is indirect, from a point near k = (0.16, 0, 0.28) to the zone-boundary point k = (0, 1, 0). The least direct gap lies at the zone-boundary point k = (0, 1, 0). Here k is in the reciprocal axes of the conventional cell."], "on_the_method": {"known_error": "On compounds with a large volume per atom in our tests, it missed measured formation enthalpies by 0.06 eV per atom and volumes by 1.7% on average. Its competing phases and elements may have used any of our builds. Put on one zero, their energies agreed within 0.13 meV per atom in nine of ten, but about one magnetic run in fifty ended in another state."}}, "run_times": {"relaxation_and_ground_state": ["The learned potential PET-MAD, first guess at the structure, which DFT may not use (12 atoms): 11 s on 4 vCPUs (AMD EPYC).", "Our DFT code, r²SCAN+rVV10 single point, 3 runs (12 atoms): from 8 s (25 k-points) to 38 s (36 k-points, spin-polarised) on 4 vCPUs (Intel Xeon), summing to 65 s.", "Our DFT code, r²SCAN+rVV10 relaxation, 4 runs (12 atoms): from 5 s (36 k-points, 2 steps) to 15 s (36 k-points, 10 steps) on 16 vCPUs (Intel Xeon), summing to 38 s.", "Our DFT code, r²SCAN+rVV10 single point with band energies, 2 runs (12 atoms, 36 k-points): 6 s (bands at 40 k-points) and 9 s (bands at 63 k-points) on 16 vCPUs (Intel Xeon).", "Our DFT code, r²SCAN+rVV10+SOC single point with band energies (12 atoms, 25 k-points, bands at 11 k-points): 15 s on 16 vCPUs (Intel Xeon).", "Together these used 23 vCPU-minutes."]}}